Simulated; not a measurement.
{"formula": "MnNiSb", "space_group": "F-43m", "property": "surface energy and work function", "of": {"face": "(1 0 0)", "terminations": ["half a plane of Ni, with MnSb at 1.47 Å beneath it as cut", "half a plane of Ni, with MnSb at 1.47 Å beneath it as cut"]}, "method": {"name": "r²SCAN on a slab", "program": "dft", "known_error": "In our r²SCAN tests on four faces of Fe and Ni, work functions were 0.25 to 1.0 eV too low, and Fe's mean surface energy matched measurement; other magnets' are untested."}, "notes": ["The slab was started in the crystal's magnetic order, and no other was tried at the face.", "The surface stress is rough: in our test on one face of a metal, it went from 0.8 to 1.9 N/m with the mesh and the thickness.", "The moments are sizes, for each element's outermost atoms, however deep those lie. Each is within a sphere whose radius is about 0.4 of its atom's shortest bond, so a change in that bond at the face changes the value by that alone.", "The cut leaves half of one plane on each side, and a face that ends in a whole plane can have very different values.", "The cut breaks 11.5 Mn–Ni (2.55 Å), 11.5 Mn–Sb (2.94 Å) and 11.5 Ni–Sb (2.55 Å) bonds per nm², for the two new faces together.", "The slab's two sides end in the same planes, but their atoms may lie differently, so its energy and stress are their means, and any pair of numbers has one for each.", "The slab is bare and stoichiometric. A learned potential (PET-OMat) chose its cut and starting positions, from which r²SCAN relaxed it, with its middle held. A reconstruction may have been missed, and no other thickness was tried.", "The values leave out spin–orbit coupling.", "The remaining notes are on the crystal's structure and ground state.", "r²SCAN can give a metal moments that are too large, or that the real one lacks, and can choose the wrong order.", "r²SCAN's large moments on Mn made several metals' volumes over 5% too large in our tests."], "caution": "The crystal's structure or ground state is in some doubt; see the notes after the results.", "structure": {"cell": {"a": 5.89}, "sites": [["Mn", "4a", 0, 0, 0], ["Ni", "4c", 0.25, 0.25, 0.25], ["Sb", "4b", 0.5, 0.5, 0.5]], "relaxed_in": "r²SCAN", "starting_structure": "a measured one from the Crystallography Open Database", "slab": {"atoms": 24, "thickness_A": 11.8, "surface_cell": {"a": 4.16, "b": 8.33, "gamma": 90.0}}}, "values": {"mean_surface_energy_J_per_m2": 1.45, "work_function_eV": [4.07, 4.08], "mean_tensile_surface_stress_averaged_over_directions_N_per_m": 0.6, "outer_atoms_move_out_from_slab_middle_A": [{"Ni": -0.25}, {"Ni": -0.27}], "moment_within_spheres_of_topmost_atoms_μB": [{"Mn": 4.02}, {"Mn": 3.97}], "their_moment_within_spheres_in_the_crystal_μB": [{"Mn": 3.88}, {"Mn": 3.88}]}, "ground_state": {"method": "r²SCAN", "program": "dft", "energy_above_hull_meV_per_atom": 0, "magnetic_order": "ferromagnetic"}, "notes_on_the_results": {"notes": ["Another cut of this face gives 1.47 J/m², as the mean of its two sides.", "Another cut of this face gives 1.44 J/m².", "The remaining notes are on the crystal's structure and ground state.", "Learned potentials relaxed some other structures of this formula and put them higher, and DFT didn't calculate them, so one may still be lower."]}, "run_times": {"this_property": ["The learned potential PET-OMat, first guess at the structure, which DFT may not use (3 atoms): 9 s on 4 vCPUs (AMD EPYC).", "The learned potential PET-OMat, screening and relaxations of candidate slabs, 3 runs (at most 96 atoms): from 16 s (1 face) to 69 s (7 faces) on 16 vCPUs (AMD EPYC), summing to 1.8 min.", "r²SCAN relaxation in a fixed cell, 2 runs (spin-polarised, cell with vacuum): 21 s (12 atoms, 81 k-points, 4 steps) and 97 s (15 atoms, 63 k-points, 5 steps) on 16 vCPUs.", "r²SCAN relaxation in a fixed cell (12 atoms, 81 k-points, spin-polarised, cell with vacuum, 4 steps): 90 s on 4 vCPUs (Intel Xeon Platinum 8488C).", "r²SCAN single point, 2 runs (spin-polarised, cell with vacuum): 41 s (12 atoms, 169 k-points) and 89 s (15 atoms, 130 k-points) on 16 vCPUs (Intel Xeon).", "r²SCAN single point, 4 runs (spin-polarised): from 52 s (3 atoms, 3,887 k-points) to 2.7 min (3 atoms, 4,160 k-points) on 4 vCPUs, summing to 6.2 min.", "r²SCAN relaxation in a fixed cell, 2 runs (24 atoms, spin-polarised, cell with vacuum, 5 steps): 66 s (49 k-points) and 1.8 min (45 k-points) on 16 vCPUs (Intel Xeon).", "r²SCAN single point, 4 runs (spin-polarised): from 75 s (24 atoms, 100 k-points, cell with vacuum) to 2.1 min (24 atoms, 91 k-points, cell with vacuum) on 16 vCPUs (Intel Xeon), summing to 6.7 min.", "Together these used 4.6 vCPU-hours.", "These runs were for 5 cuts of its faces together."]}}